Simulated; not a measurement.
{"property": "energy of a planar fault", "host": "Rh", "host_structure": "fcc", "fault": "intrinsic stacking fault on (1 1 1)", "condition": "+2% of biaxial strain", "series": ["The intrinsic stacking fault on (1 1 1) in fcc Rh, by biaxial strain"], "definition": "The energy is the excess over the perfect crystal, for each unit of the fault's area. The strain lies in the fault's plane, and the crystal is free along the normal.", "method": "r²SCAN, with plane waves and PAW, in a periodic cell of 11 atoms with no vacuum, and one fault in its 24 Å. The stacking defines the structure, so none was searched for. The atoms and the cell relaxed along the normal, keeping the threefold symmetry. The plane waves faded out smoothly about a cutoff of 450 eV, with Gaussian smearing of 0.2 eV, and energies are taken to zero width. It was relaxed on 22×22×3 k-points, and its energy is on 40×40×5. The DFT code's search for lower electronic states ran on each final structure, and included magnetic ones. PBEsol, RPBE and LDA repeated it as single points on r²SCAN's structures, at 360, 360 and 360 eV. The structures were scaled by 0.995 for PBEsol, 1.014 for RPBE and 0.988 for LDA, which brings the pure host to that functional's own volume. There is no spin–orbit coupling, and no vibration or temperature. Neighbours are listed out to 3.28 Å, or to 1.22 times the nearest one's distance if that is more.", "known_errors": "Against measured intrinsic faults in eight fcc metals, three of them from compilations, the median error was 7% (11 mJ/m²) in r²SCAN, 9% in PBEsol and 21% in RPBE. Other stackings weren't checked, nor any hcp metal but Co. Cells half as long again moved 14 faults' energies by 1.2 mJ/m² (0.5%) on average, and at most by 9 (2.5%). A metal's expansion is an estimate, corrected by the finer mesh's stress and a guessed stiffness, and can differ by 0.05 Å from its relaxed structure's. The effect of strain or of carriers hasn't been checked against measurements.", "fault_energy_mJ_per_m2": {"r2SCAN": 207, "PBEsol": 179, "RPBE": 155, "LDA": 188}, "agreement": "The methods agree on the sign. They span 52, or 29% of their mean size.", "at_the_fault_r2SCAN": {"energy_for_each_cell_of_the_plane_meV": 84.0, "area_of_that_cell_ang2": 6.51, "on_the_coarser_mesh_mJ_per_m2": 211, "expansion_along_the_normal_ang": -0.02, "layers_by_cubic_or_hexagonal_stacking": "ccccchhcccc", "nearest_inequivalent_atoms": [{"element": "Rh", "height_ang": -5.42, "stacking": "cubic", "neighbours_ang": "6 Rh at 2.686, 6 Rh at 2.742", "bader_charge_e": 0.0}, {"element": "Rh", "height_ang": -3.25, "stacking": "cubic", "neighbours_ang": "3 Rh at 2.678, 3 Rh at 2.684, 6 Rh at 2.742", "bader_charge_e": 0.01}, {"element": "Rh", "height_ang": -1.09, "stacking": "hexagonal", "neighbours_ang": "3 Rh at 2.678, 3 Rh at 2.691, 6 Rh at 2.742", "bader_charge_e": -0.01}]}, "perfect_crystal_r2SCAN": {"space_group": "Fm-3m (225)", "unstrained_cell_to_which_the_indices_refer": {"a_ang": 3.801, "b_ang": 3.801, "c_ang": 3.801, "alpha": 90.0, "beta": 90.0, "gamma": 90.0}, "bulk_modulus_at_fixed_shape_and_sites_GPa": 281, "stress_xx_yy_zz_GPa_tension_positive": [10.7, 10.7, 0.0], "atoms": [{"element": "Rh", "neighbours_ang": "6 Rh at 2.687, 6 Rh at 2.742", "bader_charge_e": 0.0}]}, "structure_r2SCAN": {"space_group": "P-3m1 (164)", "cell_ang": [[2.742, 0.0, 0.0], [1.371, 2.374, 0.0], [0.0, 0.0, 23.861]], "atoms_ang": ["Rh 0.000 0.000 0.008", "Rh 2.742 1.583 2.179", "Rh 1.371 0.791 4.350", "Rh 0.000 0.000 6.523", "Rh 2.742 1.583 8.690", "Rh 1.371 0.791 10.850", "Rh 2.742 1.583 13.027", "Rh 1.371 0.791 15.187", "Rh 0.000 0.000 17.355", "Rh 2.742 1.583 19.528", "Rh 1.371 0.791 21.699"]}, "run_times": ["r²SCAN relaxation of the perfect crystal, in the DFT code (1 atoms): 13 s on 8 vCPUs (AMD EPYC).", "r²SCAN relaxation of a fault, with single points of it and of the perfect crystal, in the DFT code (11 atoms): 288 s on 16 vCPUs (AMD EPYC).", "PBEsol search for the perfect crystal's volume, in the DFT code (1 atoms): 7 s on 8 vCPUs (AMD EPYC).", "PBEsol single points on r²SCAN's structures, in the DFT code (11 atoms): 86 s on 16 vCPUs (AMD EPYC).", "RPBE search for the perfect crystal's volume, in the DFT code (1 atoms): 8 s on 8 vCPUs (AMD EPYC).", "RPBE single points on r²SCAN's structures, in the DFT code (11 atoms): 99 s on 16 vCPUs (AMD EPYC).", "LDA search for the perfect crystal's volume, in the DFT code (1 atoms): 5 s on 8 vCPUs (AMD EPYC).", "LDA single points on r²SCAN's structures, in the DFT code (11 atoms): 82 s on 16 vCPUs (AMD EPYC)."]}